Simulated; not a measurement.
{"formula": "ErBiW2O9", "space_group": "Pnma", "property": "the band gap in the modified Becke–Johnson potential, a semilocal stand-in for a hybrid", "method": {"name": "the mBJ potential, starting from the crystal as relaxed in r²SCAN", "program": "VASP 6.6.1", "run_in": "mBJ", "in_general": "Tran and Blaha's potential (2009) is made for gaps. It is self-consistent on the ground state's structure and magnetic order, without spin–orbit coupling. In our tests against measured gaps, it erred by 0.2 eV without bias for 29 common s–p semiconductors, where r²SCAN was 0.55 too low. mBJ averaged 0.7 too low for wide-gap insulators, 0.4 for empty d shells and 1.3 for copper(I). Open d shells can be far off. VASP gives the potential and its levels, and our own scripts find the band edges.", "caveats": ["The authors of mBJ fitted its two parameters to the measured band gaps of 23 solids, and this crystal may have been among them.", "Our PAW files hold the 4f electrons of Er in the core, as those of a trivalent ion, so its 4f moments and levels are left out unless a method treats that shell by name."]}, "values": {"band_gap_in_mBJ_in_eV": 3.87, "excess_of_the_least_direct_gap_over_the_band_gap_in_mBJ_in_eV": 0.17}, "structure": {"cell": {"a": 31.866, "b": 5.627, "c": 3.935}, "sites": [["Er", "4c", 0.1678, 0.25, 0.2371], ["Bi", "4c", 0.0277, 0.25, 0.7872], ["W", "4c", 0.2937, 0.25, 0.2957], ["W", "4c", 0.4199, 0.25, 0.7906], ["O", "4c", 0.2387, 0.25, 0.229], ["O", "4c", 0.2975, 0.25, 0.7482], ["O", "4c", 0.426, 0.25, 0.2453], ["O", "8d", 0.0292, 0.5213, 0.2383], ["O", "8d", 0.1141, 0.5012, 0.2366], ["O", "8d", 0.1788, 0.0283, 0.7326]], "relaxed_in": "r²SCAN", "starting_structure": "a calculated one from the Materials Project"}, "notes_on_the_results": {"notes": ["Band gap in mBJ, by VASP, on the structure that r²SCAN gave: 3.87 eV, indirect, from a point near k = (0, 0.38, 0.5) to Γ. The least direct gap is 4.04 eV, at a point near k = (0, 0.24, 0). Here k is in the reciprocal axes of the conventional cell.", "The potential's strength c, which follows from the cell's mean of |∇ρ|/ρ, is 1.43. Becke and Johnson's own potential has c = 1.", "Band gap in r²SCAN itself, by our DFT code in the ground state: 3.27 eV, indirect, from a point near k = (0, 0.4, 0.5) to Γ."]}, "run_times": {"this_calculation": ["VASP, mBJ ground state and band-edge search, with its SCF unconverged (52 atoms, 20 k-points): 51 min on 16 vCPUs (AMD EPYC).", "VASP, mBJ ground state and band-edge search (52 atoms, 20 k-points): 1.7 h on 16 vCPUs (AMD EPYC).", "Together these used 42 vCPU-hours."]}}